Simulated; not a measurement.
{"formula": "Sr5Pd2Ag", "space_group": "I4/mcm", "property": "plasma frequency and Fermi velocity", "method": {"name": "r²SCAN", "program": "The DFT code and BoltzTraP2 26.3.1", "known_error": "In our tests on 28 metals, its plasma frequencies missed the measured ones by 13% in the median and were mostly too high, most of all in the magnets Fe and FeSn, at 1.7 and 2.6 times the measured."}, "notes": ["BoltzTraP2 interpolated the bands from 657 irreducible k-points. The sums over the Fermi surface are at 300 K, without spin–orbit coupling. The plasma frequency is Drude's, unscreened. All electrons are taken to have one mean free path λ, which isn't calculated. Correlations that make electrons heavier are left out."], "values": {"plasma_frequency_eV": 2.43, "rms_fermi_velocity_1e5_m_per_s": 3.23, "resistivity_times_mean_free_path_1e-16_ohm_m2": 29.1, "lowest_plasma_frequency_eV": 2.25, "highest_plasma_frequency_eV": 2.74, "resistivity_times_mean_free_path_along_best_axis_1e-16_ohm_m2": 22.8, "resistivity_times_mean_free_path_along_worst_axis_1e-16_ohm_m2": 33.8}, "structure": {"cell": {"a": 8.249, "c": 15.546}, "sites": [["Sr", "4c", 0, 0, 0], ["Sr", "16l", 0.1692, 0.6692, 0.1359], ["Pd", "8h", 0.3782, 0.8782, 0], ["Ag", "4a", 0, 0, 0.25]], "relaxed_in": "r²SCAN", "starting_structure": "a calculated one from the Alexandria database"}, "ground_state": {"method": "r²SCAN", "program": "dft", "energy_above_hull_meV_per_atom": 5, "magnetic_order": "none"}, "notes_on_the_results": {"notes": ["The plasma frequency is 2.25 eV in the ab plane and 2.74 along c, with a root mean square of 2.43. On their own k-mesh, these sums have 0.71 states per eV and atom at the Fermi level.", "The resistivity times λ is 33.8 × 10⁻¹⁶ Ω m² in the ab plane and 22.8 along c, with a harmonic mean of 29.1."]}, "run_times": {"this_property": ["r²SCAN single point with band energies, 9 runs (16 atoms, 5×5×5 k-mesh): from 16 s (bands at 20 k-points) to 58 s (bands at 657 k-points) on 16 vCPUs (AMD EPYC), summing to 5.5 min.", "BoltzTraP2, band interpolation and Boltzmann transport, 5 runs (16 atoms): from 2 s (8 bands, 105 irreducible k-points) to 10 s (8 bands, 657 irreducible k-points) on 4 vCPUs (AMD EPYC), summing to 23 s.", "Together these used 90 vCPU-minutes."]}}